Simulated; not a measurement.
{"formula": "KCaGeCl5", "space_group": "C2/c", "property": "effective masses", "method": {"name": "r²SCAN+rVV10 without spin–orbit coupling or phonons, as the bare bands' conductivity masses, averaged over each edge's carriers at 300 K", "program": "The DFT code and BoltzTraP2 26.3.1", "known_error": "In our tests against HSE06 with spin–orbit coupling, r²SCAN's mean masses were 8% off for the electrons of 12 semiconductors and 13% off for the holes of nine, which were mostly too light."}, "notes": ["A carrier's mass is the harmonic mean over directions.", "The distance to the next band is the least at one k-point, among the states within 0.1 eV of the edge.", "Coordinates of k are in the reciprocal axes of the conventional cell.", "The remaining notes are on the crystal's structure and ground state.", "The gap of a halide in r²SCAN+rVV10 is typically 25 to 35% too narrow, by our tests."], "values": {"electron_mass_mₑ": 1.9, "electron_masses_by_direction_mₑ": {"at 13° from c": 0.94, "at 13° from the normal to the bc plane": 3.8, "along b": 4.1}, "electron_density_of_states_mass_mₑ": 3.3, "effective_density_of_conduction_states_at_300_K_per_cm3": 1.5e+20, "conduction_bottom_at": "zone-boundary point k = (0.5, 0.5, −0.5)", "distance_to_the_next_conduction_band_eV": 0.05, "hole_mass_mₑ": 1.8, "hole_masses_by_direction_mₑ": {"at 11° from the normal to the bc plane": 0.69, "at 11° from c": 7.3, "along b": 11}, "hole_density_of_states_mass_mₑ": 5.7, "effective_density_of_valence_states_at_300_K_per_cm3": 3.4e+20, "valence_top_at": "near k = (0.33, 0.05, −0.58)", "distance_to_the_next_valence_band_eV": 0.08}, "structure": {"cell": {"a": 9.712, "b": 10.815, "c": 9.775, "beta": 113.96}, "sites": [["K", "4e", 0, 0.0813, 0.25], ["Ca", "4c", 0.25, 0.25, 0], ["Ge", "4e", 0, 0.4899, 0.25], ["Cl", "4e", 0, 0.7946, 0.25], ["Cl", "8f", 0.0269, 0.3351, 0.0878], ["Cl", "8f", 0.2086, 0.0163, 0.0815]], "relaxed_in": "r²SCAN+rVV10", "starting_structure": "a calculated one from the Alexandria database"}, "ground_state": {"method": "r²SCAN+rVV10", "program": "dft", "energy_above_hull_meV_per_atom": 73, "magnetic_order": "none"}, "run_times": {"this_property": ["r²SCAN+rVV10 single point with band energies, 6 runs (16 atoms, 30 k-points): from 15 s (bands at 44 k-points) to 75 s (bands at 320 k-points) on 16 vCPUs (Intel Xeon), summing to 5.0 min.", "r²SCAN+rVV10 single point with band energies (16 atoms, 30 k-points, bands at 1 k-point): 20 s on 4 vCPUs (Intel Xeon).", "BoltzTraP2, band interpolation and Boltzmann transport (16 atoms, 6 bands, 713 irreducible k-points): 17 s on 4 vCPUs (AMD EPYC).", "Together these used 82 vCPU-minutes."]}}